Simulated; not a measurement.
{"formula": "ZrNiCuIn", "space_group": "F-43m", "property": "optical response and colour of a metal", "method": {"name": "r²SCAN", "program": "dft", "known_error": "In our tests on 21 metals, its reflectance near 633 nm missed the measured one by 4 percentage points in the median, but by 19 to 28 in copper, TiN and AuAl₂, and in an earlier test by 38 in VN."}, "notes": ["The spectrum is that of independent particles, without local fields or spin–orbit coupling. The free electrons' damping isn't calculated, but taken as 0.1 eV. The transitions between bands are smeared by 0.1 eV, and their lifetimes, which would smooth peaks and dips, are left out.", "A reflectance is a flat surface's at normal incidence, and the colour is that of its mirror reflection in daylight. They and ε are means over polarisations. The film is free-standing and has that mean ε, and the sunlight is AM1.5G. The sphere is far smaller than the wavelength, and a value for a range is a mean over photon energy. The dip is the lowest clear local minimum from 390 to 750 nm, and its place is only rough.", "r²SCAN puts the filled d bands of Cu too high, so any transitions from them begin too low, in a true metal by some tenths of an eV.", "The lowest plasmon is taken as the first energy at which ε₁ rises through zero with an ε₂ under 2, or under 5 if that zero is sharp. The strongest peak of energy loss can lie far higher. Over 8 eV ε₁ often grazes zero, so the plasmon can be many eV wide, and another zero could have counted. Its energy hasn't been tested against measurement."], "values": {"unscreened_plasma_energy_of_free_electrons_eV": 3.47, "lowest_plasmon_eV": 14.22, "interband_onset_eV": 0.43, "reflectance_percent": {"450 nm": 44, "550 nm": 40, "633 nm": 44, "650 nm": 46}, "permittivity_at_633_nm": {"ε1": 2.2, "ε2": 13}, "dip_in_reflectance": {"wavelength_nm": 520, "reflectance_percent": 39}, "interband_ε2": {"0.5 eV": 5.6, "0.75 eV": 43, "1 eV": 38, "1.25 eV": 28, "1.5 eV": 22, "2 eV": 13, "3 eV": 15, "5 eV": 9.9}, "colour_CIELAB": {"L*": 70, "a*": 5, "b*": -3, "C*": 5}, "sunlight_absorbed_by_an_opaque_piece_percent": 49, "daylight_through_a_10_nm_film_percent": 34, "absorption_of_a_small_sphere_in_water_um2_per_um3": {"400 to 700 nm": 13, "700 to 1350 nm": 5.6}, "mean_interband_ε2_from_800_to_2500_nm": 31}, "structure": {"cell": {"a": 6.322}, "sites": [["Zr", "4a", 0, 0, 0], ["Ni", "4c", 0.25, 0.25, 0.25], ["Cu", "4d", 0.75, 0.75, 0.75], ["In", "4b", 0.5, 0.5, 0.5]], "relaxed_in": "r²SCAN", "starting_structure": "a calculated one from the Open Quantum Materials Database"}, "ground_state": {"method": "r²SCAN", "program": "dft", "energy_above_hull_meV_per_atom": 0, "magnetic_order": "none"}, "notes_on_the_results": {"notes": ["The mean ε₁ first rises through zero at 0.47 eV, but with an ε₂ of 14 that is too damped to count as a plasmon. The lowest zero that is sharp, or has little loss, is the plasmon at 14.22 eV.", "Up to 8 eV, the mean ε₂ of the transitions between bands has local peaks of 46 at 0.8 eV and 19 at 4.0 eV. It first reaches 1 at 0.43 eV. A clear window, in which it stays under 1 just above the plasmon, is looked for only where the plasmon lies under 5 eV.", "The absorption of a small sphere of it in water has no strong, clear peak between 0.5 and 5 eV, but rises to 54 μm² per μm³ by 5 eV. The sphere's plasmon needs ε₁ near −3.5 and a small ε₂."]}, "run_times": {"this_property": ["r²SCAN single point with independent-particle optics (4 atoms, 1,024 k-points, 62 bands, k·p interpolation between the k-points): 24 s on 4 vCPUs (AMD EPYC)."]}}